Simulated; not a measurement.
{"formula": "Ba2CuSi2O7", "space_group": "P-42_1m", "property": "piezoelectric response", "method": {"name": "r²SCAN, from the Berry phases and stresses of strained cells, the Born charges and the vibrations at Γ, at 0 K, with those charges from Berry phases, and with the electronic permittivity in HSE06, in its magnetic order", "program": "dft", "known_error": "In our tests of r²SCAN on three crystals like wurtzite, d₃₃ was 2 to 20% from the measured one, and a soft crystal's coefficients, or those whose electrons' and atoms' parts largely cancel, can be much further off; none of those tests was on a magnet."}, "notes": ["Perturbation theory here doesn't take r²SCAN with spin, so the electronic permittivity, on which k² and g rest in part, is HSE06's. In our tests HSE06's electronic permittivity was 5% below the measured one in MnO, and 7 to 25% below PBEsol+U's in four oxides.", "The coefficients are the independent ones of one domain, in Voigt's notation, with x along a and y in the plane of a and b. e is for a held strain, and d for a free crystal.", "The remaining notes are on the crystal's structure and ground state.", "r²SCAN can choose the wrong magnetic order, or give one to a crystal that really has none."], "caution": "The crystal's structure or ground state is in some doubt; see the notes after the results.", "values": {"largest_longitudinal_e_C_per_m2": 0.14, "largest_longitudinal_d_pC_per_N": 1.8, "largest_shear_d_pC_per_N": 5.0, "size_of_hydrostatic_d_pC_per_N": 0.0, "largest_longitudinal_g_mV_m_per_N": 23.2, "largest_thickness_coupling_k2_percent": 0.1, "largest_shear_thickness_coupling_k2_percent": 1.3, "largest_clamped_film_e31f_C_per_m2": 0.21, "largest_harvesting_figure_GPa": 0.6, "e_C_per_m2": {"e14": 0.2, "e36": -0.04}, "d_pC_per_N": {"d14": 5.0, "d36": -0.7}, "elastic_constants_GPa": {"C11": 166, "C12": 77.6, "C13": 62.7, "C33": 120, "C44": 39.5, "C66": 56.1}}, "structure": {"cell": {"a": 8.331, "c": 5.28}, "sites": [["Ba", "4e", 0.1671, 0.6671, 0.4918], ["Cu", "2a", 0, 0, 0], ["Si", "4e", 0.3658, 0.8658, 0.0235], ["O", "2c", 0, 0.5, 0.8716], ["O", "4e", 0.3662, 0.8662, 0.72], ["O", "8f", 0.0788, 0.1974, 0.846]], "relaxed_in": "r²SCAN", "starting_structure": "a measured one from the Crystallography Open Database"}, "ground_state": {"method": "r²SCAN", "program": "dft", "energy_above_hull_meV_per_atom": 25, "magnetic_order": "antiferromagnetic"}, "notes_on_the_results": {"notes": ["The longitudinal e is largest in size along (x, y, z) = (0.58, 0.58, 0.58), at +0.14 C/m². Of that, +0.12 comes from the electrons with the atoms held, and +0.02 from the atoms' shifts.", "A plate's most nearly longitudinal thickness vibration has a coupling k² of up to 0.1%, with the plate's normal along (x, y, z) = (0.54, 0.54, 0.64). Along it, the static permittivity with the cell held is 8.6, and the stiffness against stretching is 150 GPa. A shear thickness vibration's k² is up to 1.3%, with the normal along the lattice's [110]. Its motion is along (x, y, z) = (0.00, 0.00, 1.00), with an e of 0.20 C/m² in size and a stiffness at zero field of 39.5 GPa. The static permittivity along that normal is 8.8.", "In a film that its substrate holds in the plane, the transverse coefficient e₃₁,f, which is the charge on its faces for a stretch in the plane, is up to 0.21 C/m² in size, with the film's normal along (x, y, z) = (0.42, 0.68, 0.60). With that normal, e₃₁,f is −0.21 C/m² for a stretch along (x, y, z) = (−0.59, −0.30, 0.75), against −0.01 for one across that. Of the −0.21, −0.12 comes from the electrons with the atoms held, and −0.09 from the atoms' shifts, to which the vibration at 96 cm⁻¹ (70% Ba and 14% O, by kinetic energy) gives −0.10. The harvesting figure e₃₁,f²/ε is up to 0.6 GPa, with the normal along (x, y, z) = (0.43, 0.66, 0.62), where the film's relative permittivity is 8.6.", "In size, the largest longitudinal d is 1.8 pC/N, along (x, y, z) = (0.58, 0.58, 0.58). The largest voltage coefficient g of a plate with electrodes on its faces, which is d over the free crystal's permittivity, both along its normal, is 23.2 mV m/N, along (x, y, z) = (0.57, 0.57, 0.58). The largest shear coefficient of any cut is 5.0 pC/N in size, with the field along a, and the shear in the plane normal to the field. The crystal isn't polar, so an equal pressure on all sides gives no polarisation.", "For comparison, the crystal was relaxed again and calculated wholly in PBEsol, with a U of 7 eV on Cu. Its volume there is 1.3% smaller. That gives a largest longitudinal e of 0.14 C/m² and d of 2.0 pC/N. That relaxation, and any run in PBEsol with phonons or Berry phases, count in this record's times, but not in its values.", "The remaining notes are on the crystal's structure and ground state.", "Without a U, the gap in r²SCAN of a compound with moments on an open d shell can be several times too narrow."]}, "run_times": {"this_property": ["r²SCAN finite-difference Γ-point phonons with their ground state (24 atoms, 54 k-points, spin-polarised): 28 min on 16 vCPUs (AMD EPYC).", "r²SCAN single point with Berry-phase polarisation, 29 runs (24 atoms, spin-polarised): from 90 s (112 k-points) to 4.9 min (96 k-points) on 16 vCPUs, summing to 75 min.", "HSE06 single point (24 atoms, 16 k-points, spin-polarised): 63 s on 16 vCPUs (AMD EPYC).", "HSE06 DFPT permittivity and Born charges with their ground state (24 atoms, 16 k-points, spin-polarised): 10 min on 32 vCPUs (AMD EPYC).", "PBEsol+U single point, 4 runs (24 atoms, spin-polarised): from 11 s (16 k-points, light settings) to 24 s (24 k-points) on 4 vCPUs (AMD EPYC), summing to 64 s.", "PBEsol+U single point (24 atoms, 175 k-points, spin-polarised): 25 s on 16 vCPUs (AMD EPYC).", "PBEsol+U search for the lowest filling of the orbitals, 2 runs (24 atoms, 8 k-points, spin-polarised, light settings): 12 to 16 s each on 4 vCPUs (AMD EPYC).", "PBEsol+U relaxation (24 atoms, 24 k-points, spin-polarised, 6 steps): 19 s on 16 vCPUs (AMD EPYC).", "PBEsol+U single point with band energies, 2 runs (24 atoms, 175 k-points, spin-polarised): 29 s (bands at 43 k-points) and 90 s (bands at 40 k-points) on 16 vCPUs (AMD EPYC).", "PBEsol+U DFPT Γ-point phonons, permittivity and Born charges with their ground state (24 atoms, 54 k-points, 96-point k-mesh for the field's response in a reduced basis, spin-polarised): 36 min on 16 vCPUs (AMD EPYC).", "PBEsol+U single point with Berry-phase polarisation, 3 runs (24 atoms, 45 k-points, spin-polarised): 1.8 to 2.8 min each on 4 vCPUs (AMD EPYC), summing to 7.3 min.", "PBEsol+U single point with Berry-phase polarisation, 2 runs (24 atoms, 45 k-points, spin-polarised): 79 s each on 16 vCPUs (AMD EPYC).", "Together these used 45 vCPU-hours."]}}